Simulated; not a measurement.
{"material": "amorphous Al₅₅Hf₄₅ oxynitride with 24% N", "family": "amorphous high-κ oxides", "design": {"base": "Al", "second": "Hf", "second_percent": 45, "third": null, "third_percent": 0, "fourth": null, "fourth_percent": 0, "nitrogen": 24}, "nominal_atomic_percent": {"Al": 21.65, "Hf": 17.72, "N": 14.55, "O": 46.08}, "method": "One cell of this glass, which learned potentials quenched from the melt and DFT then relaxed. One cell's values scatter about the glass's. Springs kept the hot anions from pairing. So fast a quench leaves more disorder than a real glass has, and the composition may really crystallise or unmix. VASP then calculated the cells in r²SCAN+rVV10 at one k-point, without spin. A cell counts as relaxed if no force is over 0.15 eV/Å. A learned potential proposes how the ions follow a strain or a field, and directions in which it slides are pinned. That can leave one cell's modulus a fifth too high. The moduli are Voigt's averages, an upper bound. Neighbours are counted within 1.32 times the cation's usual distance to its three nearest anions, and their means are over the cations. The mean bond length averages each kind of bond's median. The formation energy is from the elements' crystals and molecules, whose runs had their own cutoff and k-meshes, with no correction. The electrons' responses are plain r²SCAN's. The spectrum is of independent electrons on a finer mesh, with the empty bands raised by HSE06's shift. Tauc's line is fitted where α is 30,000 to 200,000 per cm, and no gap is given where it ends well below the cells' lowest transitions. The index is at 633 nm, from ε∞ in a finite field, with that spectrum's dispersion.", "check_against_measurements": {"summary": "Against measurements on dense films and bulk glasses of oxides and oxynitrides, this method's mean error, and its root-mean-square error in a change, were: density 1% low and 5% (45 cases); Young's modulus 18% low and 21% (29 cases); index 1% high and 3% (34 cases); dielectric constant κ 3% low and 37% (76 cases); Tauc gap 13% low and 23% (31 cases, and 1 with no value). Over amorphous materials of all sorts, they were 1% high and 2% for 50 bond lengths, and 1% high and 13% for 53 coordination numbers. No formation energy or thermal conductivity was compared.", "properties": {"density": {"bar": "met", "least_change_taken_as_resolved": "12%"}, "Young's modulus": {"bar": "missed, with an error in a change of 21% (23% among films), against a bar of 11% and 64% for predicting no change", "least_change_taken_as_resolved": "26%"}, "refractive index": {"bar": "missed, with an error in a change of 4.1% among films, against a bar of 3.5% and 19% for predicting no change", "least_change_taken_as_resolved": "7%"}, "dielectric constant κ": {"bar": "missed, with an error in a change of 37% (45% among films), against a bar of 15% and 90% for predicting no change", "least_change_taken_as_resolved": "57%"}, "Tauc gap": {"bar": "missed, with an error in a change of 23%, against a bar of 9% and 39% for predicting no change", "least_change_taken_as_resolved": "26%"}, "mean bond length": {"bar": "missed, with an error in a change of 2.7% among films, against a bar of 2% and 22% for predicting no change", "least_change_taken_as_resolved": "4%"}, "mean coordination number": {"bar": "missed, with an error in a change of 13% (15% among films), against a bar of 10% and 69% for predicting no change", "least_change_taken_as_resolved": "17%"}}}, "atoms_in_the_cell": {"Al": 20, "Hf": 18, "N": 14, "O": 45}, "density_g_per_cm3": 6.971, "youngs_modulus_gpa": 154.146, "mean_coordination": 5.158, "mean_bond_length_angstrom": 1.992, "formation_energy_ev_per_atom": -2.956, "static_dielectric_constant": 17.152, "refractive_index": 2.079, "tauc_gap_ev": 3.829, "bulk_modulus_gpa": 145.688, "shear_modulus_gpa": 58.227, "electronic_dielectric_constant": 4.164, "hse06_gap_between_levels_at_gamma_ev": 3.644, "failures": [], "structure_from_the_learned_potential": {"cubic_cell_side_angstrom": 10.364, "positions_angstrom": {"Al": [[4.639, 3.318, 1.501], [6.978, 9.738, 7.507], [4.712, 6.39, 0.42], [2.397, 7.026, 8.657], [10.358, 6.515, 0.207], [3.655, 0.817, 3.037], [10.039, 9.829, 0.45], [10.23, 6.592, 4.604], [3.29, 1.844, 6.596], [0.669, 2.402, 4.863], [5.896, 4.087, 6.4], [5.319, 9.779, 5.207], [2.575, 9.293, 0.803], [9.311, 1.394, 2.353], [5.009, 2.382, 8.965], [2.593, 4.498, 0.053], [3.647, 4.794, 7.786], [8.142, 1.345, 5.622], [3.13, 3.891, 4.119], [2.994, 6.8, 5.641]], "Hf": [[7.746, 4.829, 9.282], [2.134, 1.876, 9.785], [8.333, 1.784, 9.259], [7.671, 5.088, 2.393], [2.589, 6.356, 2.72], [5.718, 10.208, 0.441], [1.004, 9.093, 3.732], [0.154, 4.101, 2.138], [3.702, 9.538, 7.873], [8.409, 4.576, 5.462], [5.438, 6.951, 3.851], [8.035, 9.061, 3.118], [7.436, 7.632, 0.372], [6.725, 6.791, 6.96], [6.496, 2.135, 3.293], [9.659, 7.803, 7.809], [0.642, 4.759, 7.518], [0.266, 0.283, 7.22]], "N": [[7.962, 6.886, 8.84], [6.87, 5.911, 4.977], [3.547, 5.801, 9.408], [4.514, 3.1, 7.294], [2.093, 0.991, 7.804], [7.406, 9.521, 1.255], [3.906, 5.556, 4.3], [7.394, 4.761, 7.307], [9.363, 5.222, 3.628], [7.131, 2.944, 5.168], [3.823, 2.901, 10.254], [2.282, 5.417, 6.726], [1.594, 7.19, 4.392], [0.601, 6.512, 8.854]], "O": [[10.228, 3.55, 5.974], [2.417, 2.649, 5.262], [9.293, 1.137, 0.52], [5.015, 5.682, 6.993], [2.813, 8.566, 9.59], [5.826, 1.721, 1.37], [4.374, 7.194, 2.054], [9.739, 6.203, 6.312], [1.282, 3.192, 0.715], [9.044, 5.368, 0.78], [5.515, 8.114, 10.296], [1.882, 3.715, 8.736], [3.888, 10.225, 1.517], [5.975, 4.014, 2.604], [0.43, 8.892, 6.469], [7.286, 7.097, 2.415], [1.67, 4.494, 3.361], [9.894, 9.664, 8.89], [8.404, 3.046, 2.153], [9.51, 8.115, 4.074], [6.735, 0.332, 6.071], [3.795, 2.622, 2.965], [1.279, 5.732, 1.13], [1.828, 8.304, 2.031], [8.059, 0.827, 3.658], [0.252, 2.316, 3.159], [3.727, 4.902, 1.448], [4.279, 8.139, 5.003], [6.5, 8.758, 4.293], [1.389, 0.165, 0.365], [6.674, 2.935, 9.362], [5.534, 8.685, 7.43], [10.071, 0.969, 5.342], [2.846, 7.892, 7.163], [9.97, 10.031, 2.387], [4.559, 0.615, 9.146], [4.068, 0.288, 6.22], [2.276, 0.201, 3.866], [7.053, 0.133, 9.095], [5.193, 0.653, 3.878], [8.017, 8.499, 6.808], [6.406, 5.621, 0.427], [8.771, 1.289, 7.379], [9.299, 3.569, 9.049], [9.614, 8.053, 0.595]]}}, "structure_relaxed_by_dft": {"cubic_cell_side_angstrom": 10.36, "positions_angstrom": {"Al": [[4.643, 3.335, 1.505], [6.975, 9.74, 7.502], [4.709, 6.386, 0.416], [2.392, 7.024, 8.67], [10.354, 6.516, 0.212], [3.635, 0.83, 3.039], [10.016, 9.832, 0.455], [10.238, 6.59, 4.606], [3.28, 1.833, 6.598], [0.679, 2.377, 4.86], [5.91, 4.038, 6.436], [5.312, 9.779, 5.2], [2.554, 9.289, 0.816], [9.302, 1.401, 2.352], [5.016, 2.371, 8.983], [2.59, 4.487, 0.06], [3.65, 4.787, 7.78], [8.13, 1.337, 5.61], [3.129, 3.902, 4.13], [3.015, 6.788, 5.638]], "Hf": [[7.753, 4.818, 9.282], [2.15, 1.868, 9.791], [8.322, 1.773, 9.255], [7.686, 5.089, 2.396], [2.586, 6.365, 2.712], [5.701, 10.199, 0.446], [0.991, 9.096, 3.766], [0.161, 4.093, 2.14], [3.702, 9.52, 7.88], [8.416, 4.575, 5.465], [5.457, 6.963, 3.83], [8.046, 9.054, 3.101], [7.433, 7.631, 0.358], [6.716, 6.787, 6.922], [6.471, 2.136, 3.294], [9.657, 7.794, 7.798], [0.651, 4.744, 7.509], [0.253, 0.276, 7.212]], "N": [[7.97, 6.883, 8.823], [6.904, 5.943, 4.953], [3.547, 5.789, 9.4], [4.517, 3.08, 7.312], [2.077, 0.989, 7.798], [7.42, 9.523, 1.228], [3.904, 5.574, 4.299], [7.408, 4.763, 7.302], [9.378, 5.223, 3.625], [7.118, 2.946, 5.174], [3.832, 2.911, 10.26], [2.286, 5.394, 6.711], [1.601, 7.192, 4.404], [0.599, 6.505, 8.85]], "O": [[10.225, 3.53, 5.964], [2.419, 2.654, 5.265], [9.289, 1.152, 0.522], [5.02, 5.656, 6.975], [2.804, 8.556, 9.603], [5.825, 1.72, 1.374], [4.374, 7.207, 2.042], [9.743, 6.194, 6.317], [1.314, 3.173, 0.738], [9.039, 5.383, 0.776], [5.505, 8.121, 10.29], [1.871, 3.7, 8.744], [3.859, 10.243, 1.518], [5.98, 4.028, 2.6], [0.438, 8.888, 6.444], [7.297, 7.104, 2.401], [1.681, 4.498, 3.35], [9.873, 9.667, 8.886], [8.413, 3.064, 2.148], [9.507, 8.106, 4.075], [6.729, 0.323, 6.056], [3.806, 2.634, 2.974], [1.284, 5.727, 1.119], [1.818, 8.303, 2.051], [8.041, 0.839, 3.635], [0.246, 2.318, 3.164], [3.731, 4.915, 1.447], [4.3, 8.126, 5.016], [6.489, 8.779, 4.259], [1.372, 0.159, 0.361], [6.673, 2.942, 9.366], [5.531, 8.69, 7.431], [10.052, 0.953, 5.327], [2.866, 7.861, 7.172], [9.963, 10.033, 2.394], [4.515, 0.612, 9.169], [4.063, 0.28, 6.226], [2.258, 0.223, 3.876], [7.012, 0.157, 9.083], [5.174, 0.652, 3.873], [8.014, 8.498, 6.805], [6.404, 5.626, 0.411], [8.745, 1.28, 7.368], [9.303, 3.551, 9.049], [9.618, 8.056, 0.602]]}}, "run_times": ["melt and quench on the learned potential PET-MAD-S 1.6 (with VASP's single points, to correct its pressure), 6 runs (97 to 104 atoms): 5,265 to 9,184 s each on 4 vCPUs (AMD EPYC).", "r²SCAN+rVV10 relaxation in VASP, 6 runs (97 to 104 atoms): 260 to 743 s each on 16 vCPUs (AMD EPYC, Intel Xeon).", "r²SCAN response to a field in VASP, 4 runs (97 to 104 atoms): 1,126 to 1,671 s each on 16 vCPUs (AMD EPYC).", "r²SCAN+rVV10 force constants in VASP, 4 runs (97 to 104 atoms): 558 to 702 s each on 16 vCPUs (AMD EPYC, Intel Xeon).", "r²SCAN+rVV10 elastic constants in VASP, 6 runs (97 to 104 atoms): 669 to 2,285 s each on 16 vCPUs (AMD EPYC, Intel Xeon).", "HSE06 levels in VASP, 4 runs (97 to 104 atoms): 157 to 219 s each on 16 vCPUs (AMD EPYC).", "r²SCAN optical spectrum in VASP, 4 runs (97 to 104 atoms): 465 to 755 s each on 16 vCPUs (AMD EPYC, Intel Xeon)."]}